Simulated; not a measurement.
{"material": "amorphous SiO₂/largely crystalline HfO₂ with an oxide layer of 75% Sc and 25% Ga", "family": "dipole layers between amorphous silica and largely crystalline hafnia", "design": {"dopant": "Ga", "codopant": "Sc", "share": 75}, "added_cations_1e14_per_cm2": {"Ga": 1.81, "Sc": 5.44}, "method": "Learned potentials made this structure. NEP89 quenched the two films, and PET-MAD relaxed them, and then, with every mass set to 25 u, melted the middle of the stack at 5000 K, held it at 3200 K for 4.5 ps, cooled it to 1400 K in 9 ps and then to 100 K, and relaxed it. r²SCAN at 500 eV (PAW, Γ point, dipole correction) then relaxed it for up to 12 steps, towards 0.12 eV/Å. Atoms tagged 0 stayed where the potentials put them, and those tagged 2 moved as one body. The undoped stacks' and crystalline oxides' values were calculated beforehand in the DFT code, with the same PAW files. A threshold shift is the vacuum step of a blank, which is the same stack with a layer of HfO₂, less this stack's.", "check_against_measurements": "This method missed its check: for six elements, differences between mean shifts were 0.32 V off, where 0.25 was allowed and predicting no change gives 0.44. That supports a large change's direction, and not its size. The other quantities are unchecked. No measured shift was compared for Ga. Measured with Sc alone, in other stacks: −0.05 V for a whole film of its oxide, with fixed charge taken out (Adachi et al., ECS Transactions 11(4), 157, 2007).", "limits": "There is no silicon channel, gate metal or fixed charge, and the layer was put at the interface by hand. The potentials have no explicit long-range electrostatics. PET-MAD's energies favour large dipoles more than r²SCAN's do, so it probably exaggerates differences between layers. The slab's free faces can set its gap. The melt's height is fixed by an assumed volume for each oxide, which the added thickness mostly repeats.", "note": "This is one small glass. Its step scatters from glass to glass by 0.6 to 1.2 V, depending on the layer, so only the mean of many is a prediction. A state's shares are as the DFT code divides it among the atoms, and another division would give other shares.", "zero_of_the_shifts": "The blank only adds HfO₂ to HfO₂, which should shift nothing, yet its vacuum step lies 0.26 ± 0.05 V from that of the stack with no layer, for an unknown cause. So the zero of these shifts is unsure by about that much, and those from the blank were mostly more negative than the measured ones. This layer's mean shift is negative from the blank and positive from the stack with no layer, so the calculation doesn't show which way it moves a threshold.", "threshold_shift_of_all_cells_V": {"mean": -0.206, "standard_error": 0.065, "cells": 125, "mean_from_the_stack_with_no_layer": 0.062}, "r2SCAN": {"vacuum_step_hafnia_less_silica_eV": -1.722, "slab_gap_eV": 4.111, "highest_filled_state_shares": {"O": 0.94, "Si": 0.01, "Hf": 0.01, "Sc": 0.03, "Ga": 0.0}, "lowest_empty_state_shares": {"O": 0.39, "Si": 0.0, "Hf": 0.61, "Sc": 0.0, "Ga": 0.0}, "threshold_shift_V": 0.695, "largest_force_left_eV_per_angstrom": 0.092, "dopants": {"Ga": {"effective_coordination_number": 4.94, "oxygen_bond_angstrom": 1.929, "share_of_its_oxygens_on_Si": 0.44, "share_of_its_oxygens_on_Hf": 0.78}, "Sc": {"effective_coordination_number": 4.64, "oxygen_bond_angstrom": 2.051, "share_of_its_oxygens_on_Si": 0.48, "share_of_its_oxygens_on_Hf": 0.57}}, "Si_O_Si_bridges": 40, "oxygens_on_one_Si": 16, "O_O_bonds": 0}, "structure_from_the_learned_potentials": {"cell_angstrom": [10.5, 10.5, 29.0], "elements": "O Si O Si O O O O O O Si O Si O O O O Si O Si O O O Si O O Si O O O O Si Si Si O O Si O Si O O O O O O O Si Si Si O Si O Si Si O Si O O O O Si O Si Si O O O O O O Si O O Hf O O O O O O O Hf O O Hf O O Hf Hf Hf Hf O O O O O Hf O O O O O Hf O Hf Hf Hf O Hf O Hf Hf O O O Hf O Hf Hf O O O O Hf O O O O O O Hf O O Hf O O Hf O O Hf Hf O O O O Sc Sc O O O Sc O O O Ga Sc Ga Sc O O O O O Sc", "tags": "10001100010110110101101110011001111100011100111000100111100001000000010011211212221112221112221121211221212112211211211221221222211222112112221111111111111111111111", "positions_angstrom": [[5.748, 2.324, 14.029], [8.499, 0.38, 6.719], [6.005, 5.307, 8.311], [9.253, 5.872, 7.254], [4.263, 4.056, 9.939], [7.029, 3.836, 10.185], [2.183, 1.842, 8.499], [8.112, 10.235, 8.162], [0.698, 2.908, 6.579], [6.247, 9.155, 9.922], [9.8, 2.844, 7.426], [0.012, 6.894, 10.837], [1.049, 1.809, 9.667], [5.594, 0.103, 7.692], [1.998, 5.183, 11.096], [7.105, 10.311, 12.341], [1.512, 9.627, 8.168], [4.043, 8.877, 14.452], [10.091, 1.973, 8.762], [9.015, 7.207, 10.11], [3.936, 3.791, 12.428], [7.318, 10.379, 5.706], [6.428, 0.993, 10.081], [3.045, 3.907, 11.039], [8.916, 8.763, 10.408], [7.854, 5.862, 6.421], [1.434, 7.113, 6.404], [0.502, 0.789, 15.157], [2.798, 8.505, 10.199], [1.994, 0.681, 6.139], [9.397, 4.352, 7.792], [7.686, 7.37, 15.096], [8.169, 9.749, 13.447], [4.267, 3.092, 13.878], [9.713, 4.418, 10.945], [1.778, 9.335, 12.42], [5.011, 2.874, 6.504], [5.503, 6.865, 6.203], [4.252, 7.87, 6.211], [7.901, 6.256, 10.79], [0.94, 5.287, 16.182], [0.705, 0.502, 10.493], [9.069, 6.907, 8.517], [4.816, 9.271, 5.495], [5.368, 9.688, 14.852], [1.91, 2.752, 10.741], [8.07, 4.668, 11.153], [2.5, 8.381, 8.56], [2.096, 2.129, 6.895], [8.59, 2.023, 6.696], [3.254, 9.092, 11.712], [5.71, 4.23, 5.922], [5.738, 3.947, 9.187], [0.425, 5.419, 11.528], [4.414, 10.249, 11.505], [6.022, 10.278, 11.129], [2.82, 9.939, 14.713], [1.685, 7.072, 8.024], [0.053, 6.23, 6.286], [9.991, 10.393, 6.412], [1.025, 9.971, 6.638], [7.689, 4.414, 12.693], [6.66, 10.376, 8.874], [6.28, 5.552, 6.71], [3.852, 8.416, 7.678], [5.303, 1.534, 5.622], [3.381, 3.003, 6.47], [5.571, 2.79, 8.048], [1.128, 8.597, 5.809], [2.998, 2.151, 14.071], [5.718, 0.02, 6.069], [2.946, 6.941, 5.718], [0.949, 10.344, 19.758], [9.834, 1.317, 19.285], [6.29, 9.112, 21.685], [9.557, 4.983, 17.977], [4.868, 7.356, 18.555], [6.287, 3.865, 21.686], [0.942, 8.556, 15.807], [8.04, 3.539, 23.497], [8.04, 8.79, 23.498], [4.538, 4.979, 21.98], [2.142, 7.782, 18.105], [2.285, 0.292, 17.584], [2.473, 1.3, 15.742], [9.788, 9.113, 21.681], [1.046, 1.096, 23.445], [8.038, 10.228, 21.971], [0.921, 4.002, 17.895], [2.733, 1.202, 19.382], [7.956, 3.64, 17.576], [9.792, 1.138, 21.49], [4.54, 1.096, 23.444], [2.786, 3.866, 21.687], [7.734, 2.017, 16.305], [8.111, 0.167, 14.797], [4.54, 10.227, 21.972], [4.544, 5.181, 19.941], [1.037, 3.537, 23.505], [6.051, 2.793, 18.125], [9.938, 8.044, 18.369], [6.289, 6.389, 21.495], [2.788, 7.643, 23.076], [7.969, 5.063, 19.887], [2.788, 2.39, 23.072], [4.338, 3.573, 17.264], [9.789, 2.392, 23.073], [6.504, 6.253, 14.888], [0.882, 9.304, 17.746], [1.034, 8.79, 23.499], [1.039, 4.977, 21.979], [9.532, 6.388, 19.378], [6.549, 0.006, 17.602], [2.791, 1.143, 21.484], [8.05, 10.396, 19.813], [3.078, 6.42, 19.281], [4.534, 3.537, 23.5], [6.275, 6.142, 19.408], [6.168, 0.832, 15.678], [9.792, 3.862, 21.686], [8.032, 1.1, 23.442], [1.119, 5.459, 19.576], [1.045, 6.349, 23.448], [1.038, 10.229, 21.971], [9.203, 6.952, 15.265], [2.793, 6.393, 21.492], [2.787, 9.117, 21.69], [9.788, 6.388, 21.495], [8.041, 6.348, 23.45], [9.615, 0.009, 17.575], [6.383, 1.14, 19.273], [6.287, 1.139, 21.486], [4.54, 8.786, 23.498], [6.29, 7.64, 23.077], [9.983, 2.576, 17.335], [8.177, 2.394, 19.272], [9.789, 7.645, 23.074], [3.224, 5.408, 17.535], [7.134, 8.017, 16.52], [6.287, 2.391, 23.07], [8.041, 4.978, 21.977], [4.539, 6.346, 23.454], [8.319, 4.28, 15.586], [4.547, 0.279, 19.803], [0.972, 2.507, 19.417], [6.772, 4.271, 14.372], [2.085, 6.859, 16.264], [0.312, 5.457, 13.122], [9.787, 9.663, 13.073], [2.261, 3.027, 16.719], [9.95, 5.244, 14.865], [7.603, 8.289, 13.777], [3.977, 8.245, 12.932], [4.587, 4.191, 15.11], [9.378, 1.152, 16.032], [0.114, 9.338, 11.159], [0.926, 9.638, 14.208], [8.031, 9.092, 18.127], [6.232, 5.18, 17.534], [4.451, 1.64, 16.378], [3.836, 7.582, 15.463], [3.57, 2.875, 18.945], [7.729, 7.53, 19.336], [5.417, 6.848, 16.567]]}, "structure_after_r2SCAN": {"cell_angstrom": [10.5, 10.5, 29.0], "elements": "O Si O Si O O O O O O Si O Si O O O O Si O Si O O O Si O O Si O O O O Si Si Si O O Si O Si O O O O O O O Si Si Si O Si O Si Si O Si O O O O Si O Si Si O O O O O O Si O O Hf O O O O O O O Hf O O Hf O O Hf Hf Hf Hf O O O O O Hf O O O O O Hf O Hf Hf Hf O Hf O Hf Hf O O O Hf O Hf Hf O O O O Hf O O O O O O Hf O O Hf O O Hf O O Hf Hf O O O O Sc Sc O O O Sc O O O Ga Sc Ga Sc O O O O O Sc", "tags": "10001100010110110101101110011001111100011100111000100111100001000000010011211212221112221112221121211221212112211211211221221222211222112112221111111111111111111111", "positions_angstrom": [[5.446, 1.941, 13.734], [8.499, 0.38, 6.719], [6.005, 5.307, 8.311], [9.253, 5.872, 7.254], [4.268, 4.059, 9.926], [7.025, 3.791, 10.195], [2.183, 1.842, 8.499], [8.112, 10.235, 8.162], [0.698, 2.908, 6.579], [6.144, 9.094, 9.809], [9.8, 2.844, 7.426], [-0.034, 6.924, 10.789], [1.028, 1.809, 9.647], [5.594, 0.103, 7.692], [2.018, 5.245, 10.948], [6.908, 10.053, 12.285], [1.512, 9.627, 8.168], [3.738, 8.359, 14.274], [10.091, 1.973, 8.762], [8.943, 7.167, 10.098], [3.773, 3.662, 12.37], [7.318, 10.379, 5.706], [6.348, 0.918, 10.129], [2.992, 3.917, 10.95], [8.759, 8.719, 10.344], [7.854, 5.862, 6.421], [1.434, 7.113, 6.404], [0.185, 0.313, 14.884], [2.744, 8.389, 10.147], [1.994, 0.681, 6.139], [9.397, 4.352, 7.792], [7.309, 6.845, 14.725], [7.94, 9.264, 13.253], [3.967, 2.721, 13.693], [9.78, 4.421, 10.782], [1.59, 9.172, 12.268], [5.011, 2.874, 6.504], [5.503, 6.865, 6.203], [4.252, 7.87, 6.211], [7.89, 6.171, 10.808], [0.452, 4.66, 15.804], [0.685, 0.514, 10.49], [9.069, 6.907, 8.517], [4.816, 9.271, 5.495], [5.094, 9.109, 14.65], [1.822, 2.806, 10.691], [8.153, 4.583, 11.096], [2.5, 8.381, 8.56], [2.096, 2.129, 6.895], [8.59, 2.023, 6.696], [3.097, 8.932, 11.642], [5.71, 4.23, 5.922], [5.738, 3.947, 9.187], [0.455, 5.445, 11.412], [4.272, 10.082, 11.498], [5.857, 10.13, 11.062], [2.547, 9.434, 14.566], [1.685, 7.072, 8.024], [0.053, 6.23, 6.286], [9.991, 10.393, 6.412], [1.025, 9.971, 6.638], [7.969, 4.205, 12.666], [6.66, 10.376, 8.874], [6.28, 5.552, 6.71], [3.852, 8.416, 7.678], [5.303, 1.534, 5.622], [3.381, 3.003, 6.47], [5.571, 2.79, 8.048], [1.128, 8.597, 5.809], [2.707, 1.751, 13.756], [5.718, 0.02, 6.069], [2.946, 6.941, 5.718], [0.534, 9.707, 19.392], [9.443, 0.716, 18.943], [5.846, 8.464, 21.301], [9.144, 4.411, 17.65], [4.444, 6.746, 18.139], [5.844, 3.218, 21.302], [0.559, 7.988, 15.446], [7.597, 2.892, 23.113], [7.596, 8.143, 23.114], [4.094, 4.332, 21.596], [1.708, 7.166, 17.702], [1.875, -0.271, 17.216], [2.145, 0.822, 15.41], [9.345, 8.466, 21.298], [0.603, 0.449, 23.061], [7.595, 9.581, 21.588], [0.507, 3.444, 17.544], [2.319, 0.586, 19.017], [7.555, 3.085, 17.302], [9.348, 0.491, 21.107], [4.097, 0.449, 23.06], [2.343, 3.219, 21.303], [7.36, 1.488, 15.996], [7.846, -0.484, 14.691], [4.097, 9.58, 21.589], [4.118, 4.582, 19.546], [0.594, 2.89, 23.121], [5.668, 2.212, 17.854], [9.526, 7.457, 17.994], [5.846, 5.742, 21.111], [2.345, 6.996, 22.692], [7.517, 4.447, 19.494], [2.345, 1.743, 22.688], [3.972, 3.033, 17.036], [9.346, 1.745, 22.689], [6.134, 5.734, 14.44], [0.498, 8.714, 17.384], [0.591, 8.143, 23.115], [0.595, 4.33, 21.595], [9.103, 5.813, 19.013], [6.155, -0.563, 17.255], [2.348, 0.496, 21.101], [7.612, 9.762, 19.45], [2.649, 5.849, 18.898], [4.091, 2.89, 23.116], [5.843, 5.578, 19.034], [5.822, 0.307, 15.412], [9.349, 3.215, 21.302], [7.588, 0.453, 23.058], [0.692, 4.866, 19.221], [0.602, 5.702, 23.065], [0.594, 9.582, 21.588], [8.81, 6.384, 14.922], [2.35, 5.746, 21.108], [2.344, 8.47, 21.306], [9.345, 5.741, 21.111], [7.597, 5.701, 23.066], [9.236, -0.57, 17.246], [5.966, 0.529, 18.936], [5.844, 0.492, 21.102], [4.097, 8.139, 23.114], [5.846, 6.993, 22.693], [9.59, 2.011, 17.018], [7.781, 1.765, 18.945], [9.346, 6.998, 22.69], [2.736, 4.812, 17.195], [6.724, 7.395, 16.17], [5.844, 1.744, 22.686], [7.597, 4.331, 21.593], [4.096, 5.699, 23.07], [7.939, 3.76, 15.32], [4.122, -0.374, 19.436], [0.571, 1.898, 19.076], [6.524, 3.776, 14.032], [1.63, 6.214, 15.828], [0.355, 5.401, 13.004], [9.548, 9.248, 12.882], [1.899, 2.483, 16.436], [9.521, 4.711, 14.369], [7.313, 7.802, 13.421], [3.723, 7.882, 12.709], [4.27, 3.734, 14.982], [9.033, 0.627, 15.753], [-0.014, 9.325, 10.99], [0.634, 9.165, 13.988], [7.64, 8.497, 17.749], [5.834, 4.582, 17.191], [4.111, 1.13, 16.058], [3.444, 7.001, 15.148], [3.193, 2.244, 18.665], [7.318, 6.943, 18.978], [5.02, 6.177, 16.156]]}, "run_times": ["melt and quench of 2 cells with the learned potential PET-MAD, 64 runs (164 atoms): 4,152 to 5,146 s each on 4 vCPUs (AMD EPYC).", "r²SCAN relaxation, 127 runs (164 atoms): 97 to 1,127 s each on 16 vCPUs (AMD EPYC, Intel Xeon).", "HSE06 single point, 4 runs (164 atoms): 407 to 981 s each on 16 vCPUs (AMD EPYC, Intel Xeon)."]}